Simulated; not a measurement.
{"material": "amorphous Zr₀.₉Si₀.₁O₁.₇₁N₀.₁₉ on monolayer WS₂", "family": "amorphous insulators on monolayer channels", "design": {"channel": "WS2", "host": "Zr", "guest": "Si", "share": 0.1, "nitrogen": 0.1}, "what": "one periodic stack of amorphous Zr₀.₉Si₀.₁O₁.₇₁N₀.₁₉ and monolayer WS₂, with two interfaces", "formula": "W12Zr35H8N8O70S24Si4", "method": "A stack is periodic, with one perfect trigonal prismatic sheet of 12 formula units between the two faces of a film of the insulator. The film was melted and quenched alone by the learned potential PET-MAD, with every mass set to 25 u, and four hydrogens on each face, which extra anions balance (two H₂O in an oxide). Restraints kept it within 21 Å, the anions apart, and each hydrogen on an anion near its face. That potential, with D3's dispersion, laid the sheet on the film and set the stack's height. Then r²SCAN+rVV10 relaxed its atoms for up to about eight steps at Γ, and r²SCAN at one other k-point lined up the sheet and the film's middle by the potentials at their atoms. The insulator's edges are medians over 6 cells of the glass alone, which PET-MAD quenched and r²SCAN relaxed. They are from PBE0 with 1/ε∞ of exact exchange, in one snapshot of PET-MAD's zero-point and 300 K vibrations. The sheet is cut from the 2H crystal, as r²SCAN+rVV10 relaxes that. Its edges are the free sheet's in HSE06, each moved as spin–orbit coupling moves r²SCAN's. The code is our DFT code, but for the crystal, the spin–orbit shifts and the glass's ε∞, which are VASP's.", "check_against_measurements": {"summary": "This method failed its check, against 20 barriers for holes by photoemission on MoS₂ and WS₂ of one or more layers. A change of insulator was 1.31 eV off (root mean square), where 0.5 was allowed and predicting no change gives 1.28. The values were 1.0 eV off, and the worst, one each of TiO₂ and ZnO, 2.5 eV. Three changes of channel on silica were 0.95 eV off, against 0.57. Six conduction edges by internal photoemission were from 0.4 eV too low to 1.4 eV too high. These figures are from before hydrogen was tethered to the anions in the melt. The channel's gap, which the barrier for electrons subtracts, is unchecked, as are the density, the permittivity and the bonds.", "properties": {}}, "caveats": ["The barriers rest on the dipoles of the film's faces, which the potential and the assumed amount of hydrogen set, and the standard errors leave that out. The potential feels no long-range field, and nothing keeps a film unpolarised. So a stack's barriers are for the film's middle, between faces whose own can differ by 2 eV. An insulator that is grown on a sheet may meet it quite differently, and its screening of the sheet's gap isn't included.", "A stack has a gap if r²SCAN gives it over 0.3 eV at its one k-point. The others are averaged in, and the mean is unsound if they are the majority.", "By our own rule, a cell is partly crystallised if its cations' strongest Bragg peak is over half a perfect crystal's. Glassy ones have 0.15 to 0.4 of it, and some lie between.", "The hybrid's gaps of these glasses can miss those of real films by about 2 eV either way. Silica's is 9.9 eV against a measured 8.9 (Afanas'ev and Stesmans, 2000).", "The quick quench leaves defects in some films, such as molecules of water, or silicon with under four anions."], "against_photoemission": "This very pair wasn't compared. In the check's ZrO₂ on monolayer WS₂, the barrier for holes is 0.57 eV below one group's measured value. Nitrogen moves the valence edge, and this design may miss by another amount.", "this_stack": {"electron_barrier_ev": 1.354, "hole_barrier_ev": 1.703, "r2scan_gap_at_one_k_point_ev": 2.41}, "mean_of_all_stacks": {"electron_barrier_ev": 1.427, "hole_barrier_ev": 1.63, "percent_with_a_gap": 100.0}, "partly_crystallised": false, "strongest_bragg_peak_of_the_cations": 0.202, "closest_pair_across_without_hydrogen": {"atoms": "S–O", "angstrom": 2.91}, "hydrogens_on_no_anion": 0, "oxygens_with_two_or_more_hydrogens": 0, "silicons_with_under_four_anions": 0, "quench_ps": 13.8, "structure_from_learned_potential": {"lattice_angstrom": [[10.97, 0.0, 0.0], [-5.485, 9.5, 0.0], [0.0, 0.0, 23.601]], "sites_fractional": [["W", 0.1865, 0.695, 0.0596], ["S", 0.8523, 0.3602, 0.9944], ["S", 0.8542, 0.3615, 0.1267], ["W", 0.3534, 0.0273, 0.0606], ["S", 0.0192, 0.6941, 0.9937], ["S", 0.0212, 0.6946, 0.1264], ["W", 0.1856, 0.1934, 0.0614], ["S", 0.853, 0.8606, 0.9943], ["S", 0.8536, 0.8611, 0.127], ["W", 0.3546, 0.5286, 0.0612], ["S", 0.0198, 0.1933, 0.9947], ["S", 0.0174, 0.196, 0.126], ["W", 0.5198, 0.8604, 0.0603], ["S", 0.1875, 0.5271, 0.9941], ["S", 0.1868, 0.5292, 0.1255], ["W", 0.5218, 0.361, 0.0623], ["S", 0.1866, 0.0285, 0.9947], ["S", 0.1865, 0.0263, 0.1267], ["W", 0.6869, 0.6943, 0.0608], ["S", 0.3558, 0.3605, 0.9973], ["S", 0.3526, 0.3612, 0.1278], ["W", 0.8522, 0.0266, 0.0607], ["S", 0.5199, 0.6931, 0.9944], ["S", 0.5204, 0.695, 0.127], ["W", 0.6861, 0.1935, 0.061], ["S", 0.354, 0.8618, 0.9936], ["S", 0.3528, 0.86, 0.1263], ["W", 0.8537, 0.528, 0.0606], ["S", 0.5203, 0.1952, 0.9951], ["S", 0.5196, 0.1926, 0.1277], ["W", 0.0196, 0.8604, 0.0605], ["S", 0.6861, 0.5266, 0.9947], ["S", 0.6886, 0.5294, 0.1275], ["W", 0.0195, 0.3612, 0.0599], ["S", 0.6866, 0.0276, 0.9943], ["S", 0.6856, 0.0265, 0.127], ["O", 0.1969, 0.7203, 0.2752], ["O", 0.2744, 0.9433, 0.4448], ["Zr", 0.5257, 0.0041, 0.6616], ["O", 0.5158, 0.1951, 0.4996], ["O", 0.1153, 0.5991, 0.5623], ["Zr", 0.5388, 0.2176, 0.3263], ["O", 0.7168, 0.1707, 0.7048], ["Zr", 0.3172, 0.8281, 0.7942], ["Zr", 0.8659, 0.2701, 0.6298], ["O", 0.9288, 0.1316, 0.667], ["O", 0.536, 0.9443, 0.4783], ["Zr", 0.7586, 0.0703, 0.3589], ["O", 0.4231, 0.6231, 0.2615], ["O", 0.0963, 0.3525, 0.6198], ["Zr", 0.1693, 0.9281, 0.608], ["O", 0.1826, 0.3978, 0.3456], ["Zr", 0.7727, 0.5497, 0.3091], ["O", 0.8584, 0.1045, 0.4478], ["O", 0.0408, 0.7591, 0.6587], ["O", 0.1152, 0.6765, 0.4581], ["O", 0.1796, 0.6265, 0.8454], ["O", 0.5388, 0.629, 0.6999], ["O", 0.1642, 0.0624, 0.6702], ["Zr", 0.6946, 0.1179, 0.5122], ["O", 0.6329, 0.8933, 0.6681], ["O", 0.7011, 0.4038, 0.3804], ["O", 0.0838, 0.8192, 0.5332], ["Zr", 0.1806, 0.6666, 0.6482], ["Zr", 0.7294, 0.515, 0.7967], ["O", 0.5547, 0.636, 0.4134], ["N", 0.6642, 0.3635, 0.2666], ["O", 0.8613, 0.8797, 0.717], ["O", 0.4622, 0.2341, 0.4065], ["N", 0.0953, 0.1337, 0.2418], ["N", 0.8708, 0.5073, 0.8518], ["Zr", 0.8352, 0.5804, 0.6609], ["O", 0.759, 0.7121, 0.617], ["N", 0.6454, 0.1597, 0.5934], ["O", 0.3157, 0.6066, 0.4894], ["O", 0.1527, 0.8569, 0.7888], ["O", 0.4558, 0.1655, 0.6627], ["O", 0.3557, 0.3512, 0.6599], ["Si", 0.683, 0.7169, 0.369], ["O", 0.0307, 0.1221, 0.3497], ["O", 0.7423, 0.2935, 0.458], ["Zr", 0.0234, 0.8113, 0.4283], ["N", 0.0979, 0.8612, 0.3445], ["O", 0.9025, 0.3021, 0.5471], ["Zr", 0.6542, 0.791, 0.7569], ["O", 0.0624, 0.4097, 0.4553], ["O", 0.0944, 0.4479, 0.2491], ["O", 0.4708, 0.9783, 0.8527], ["Zr", 0.0041, 0.4962, 0.7924], ["N", 0.4537, 0.9847, 0.7432], ["Zr", 0.0901, 0.2619, 0.4151], ["O", 0.9373, 0.465, 0.6593], ["O", 0.1954, 0.645, 0.7353], ["O", 0.701, 0.6786, 0.8076], ["Zr", 0.9263, 0.0118, 0.5065], ["O", 0.8256, 0.709, 0.3834], ["Zr", 0.3332, 0.5513, 0.7334], ["Zr", 0.5156, 0.2441, 0.5847], ["O", 0.4442, 0.7234, 0.7815], ["Zr", 0.4498, 0.2885, 0.726], ["O", 0.9033, 0.5831, 0.7479], ["O", 0.6128, 0.4504, 0.5968], ["O", 0.2895, 0.316, 0.4436], ["O", 0.5843, 0.0753, 0.3501], ["O", 0.8628, 0.2812, 0.7962], ["Zr", 0.2082, 0.2714, 0.812], ["Zr", 0.9024, 0.143, 0.7539], ["O", 0.5638, 0.6378, 0.5402], ["N", 0.0259, 0.0869, 0.7955], ["O", 0.0878, 0.0274, 0.4464], ["N", 0.3155, 0.8681, 0.6256], ["O", 0.0902, 0.2161, 0.5225], ["O", 0.3446, 0.7246, 0.3754], ["Zr", 0.9232, 0.4472, 0.4146], ["O", 0.2922, 0.1311, 0.5607], ["O", 0.8519, 0.8074, 0.4878], ["O", 0.8188, 0.116, 0.2789], ["O", 0.7715, 0.9991, 0.5588], ["Zr", 0.4335, 0.5179, 0.4747], ["Zr", 0.2692, 0.5963, 0.3078], ["O", 0.9794, 0.5806, 0.3476], ["Zr", 0.6234, 0.1265, 0.787], ["Zr", 0.8135, 0.9169, 0.6351], ["O", 0.2112, 0.3283, 0.8895], ["O", 0.2839, 0.1493, 0.7737], ["O", 0.5993, 0.4505, 0.4789], ["Zr", 0.4868, 0.5485, 0.6192], ["O", 0.3942, 0.421, 0.774], ["O", 0.7159, 0.8745, 0.3616], ["O", 0.7163, 0.9923, 0.7875], ["Si", 0.0664, 0.7226, 0.3036], ["Zr", 0.3032, 0.1259, 0.4687], ["O", 0.655, 0.4652, 0.7093], ["O", 0.3244, 0.5961, 0.6472], ["O", 0.3481, 0.1455, 0.2984], ["Zr", 0.0878, 0.9712, 0.7484], ["Zr", 0.3444, 0.7929, 0.4497], ["O", 0.6402, 0.6259, 0.3098], ["Zr", 0.1465, 0.0507, 0.3085], ["Zr", 0.1695, 0.2178, 0.6098], ["Si", 0.0211, 0.6493, 0.5235], ["O", 0.3221, 0.4138, 0.5591], ["Zr", 0.1349, 0.4278, 0.5376], ["Zr", 0.7434, 0.6214, 0.5298], ["O", 0.1293, 0.3783, 0.7644], ["O", 0.0055, 0.997, 0.5868], ["O", 0.9356, 0.6839, 0.2605], ["Si", 0.6096, 0.3243, 0.4445], ["Zr", 0.0188, 0.2493, 0.282], ["O", 0.9148, 0.2891, 0.3659], ["O", 0.8856, 0.5895, 0.4736], ["O", 0.5849, 0.2933, 0.7941], ["O", 0.8844, 0.5834, 0.5726], ["H", 0.0672, 0.4937, 0.2212], ["H", 0.6526, 0.3471, 0.2241], ["H", 0.51, 0.6238, 0.2724], ["H", 0.1475, 0.1553, 0.2045], ["H", 0.2706, 0.3885, 0.9191], ["H", 0.8535, 0.4621, 0.8908], ["H", 0.4762, 0.9707, 0.8933], ["H", 0.1541, 0.6264, 0.8845]]}, "structure_after_r2scan": {"lattice_angstrom": [[10.97, 0.0, 0.0], [-5.485, 9.5, 0.0], [0.0, 0.0, 23.601]], "sites_fractional": [["W", 0.2254, 0.7304, 0.06], ["S", 0.8916, 0.3968, 0.994], ["S", 0.8923, 0.3975, 0.1268], ["W", 0.3921, 0.0635, 0.0601], ["S", 0.0584, 0.7302, 0.9935], ["S", 0.0596, 0.7305, 0.1268], ["W", 0.2251, 0.2305, 0.0608], ["S", 0.8917, 0.8969, 0.9942], ["S", 0.8926, 0.8968, 0.1276], ["W", 0.393, 0.5639, 0.061], ["S", 0.0569, 0.2284, 0.9946], ["S", 0.0575, 0.2323, 0.1265], ["W", 0.559, 0.8967, 0.0607], ["S", 0.2265, 0.5636, 0.9938], ["S", 0.2259, 0.5646, 0.1266], ["W", 0.5595, 0.3972, 0.0613], ["S", 0.2251, 0.0644, 0.9938], ["S", 0.2259, 0.0628, 0.1266], ["W", 0.7257, 0.7303, 0.0609], ["S", 0.3938, 0.3969, 0.9952], ["S", 0.3921, 0.397, 0.1279], ["W", 0.8913, 0.063, 0.0611], ["S", 0.5593, 0.73, 0.9942], ["S", 0.5592, 0.7305, 0.1275], ["W", 0.7254, 0.2297, 0.0606], ["S", 0.3929, 0.8972, 0.9939], ["S", 0.3916, 0.8965, 0.1269], ["W", 0.8922, 0.5642, 0.0604], ["S", 0.5594, 0.2311, 0.9941], ["S", 0.5584, 0.2289, 0.1269], ["W", 0.0586, 0.8968, 0.0604], ["S", 0.725, 0.5636, 0.9943], ["S", 0.7264, 0.5641, 0.1276], ["W", 0.0589, 0.3975, 0.06], ["S", 0.7255, 0.0632, 0.9941], ["S", 0.7247, 0.0632, 0.1275], ["O", 0.1852, 0.7113, 0.2752], ["O", 0.2625, 0.9322, 0.4445], ["Zr", 0.5132, 0.992, 0.6613], ["O", 0.504, 0.1839, 0.4997], ["O", 0.1028, 0.5872, 0.5621], ["Zr", 0.5268, 0.2015, 0.3273], ["O", 0.7084, 0.1601, 0.7047], ["Zr", 0.3072, 0.8165, 0.7939], ["Zr", 0.854, 0.2594, 0.6305], ["O", 0.9228, 0.1232, 0.6668], ["O", 0.5241, 0.932, 0.4783], ["Zr", 0.7499, 0.057, 0.3591], ["O", 0.412, 0.6145, 0.2598], ["O", 0.0857, 0.3467, 0.6205], ["Zr", 0.1599, 0.9191, 0.6087], ["O", 0.1716, 0.3866, 0.3441], ["Zr", 0.7604, 0.5368, 0.3084], ["O", 0.847, 0.0928, 0.4479], ["O", 0.0308, 0.7491, 0.6583], ["O", 0.1044, 0.6673, 0.4582], ["O", 0.1651, 0.6162, 0.8462], ["O", 0.527, 0.6184, 0.6998], ["O", 0.1528, 0.0524, 0.6713], ["Zr", 0.6838, 0.1058, 0.5121], ["O", 0.6234, 0.8844, 0.6689], ["O", 0.6897, 0.391, 0.3807], ["O", 0.0755, 0.8104, 0.5337], ["Zr", 0.1675, 0.6529, 0.6481], ["Zr", 0.7138, 0.5043, 0.7956], ["O", 0.5409, 0.6236, 0.4135], ["N", 0.6564, 0.3477, 0.2681], ["O", 0.8506, 0.8698, 0.7176], ["O", 0.4509, 0.2211, 0.4066], ["N", 0.0896, 0.1276, 0.2429], ["N", 0.8597, 0.4991, 0.8505], ["Zr", 0.8234, 0.5724, 0.6612], ["O", 0.7457, 0.7014, 0.6175], ["N", 0.6334, 0.1469, 0.5933], ["O", 0.3028, 0.594, 0.4891], ["O", 0.1428, 0.8449, 0.7881], ["O", 0.4432, 0.1532, 0.6621], ["O", 0.3412, 0.3408, 0.661], ["Si", 0.6696, 0.702, 0.3689], ["O", 0.0125, 0.1099, 0.3498], ["O", 0.7312, 0.2825, 0.4585], ["Zr", 0.0107, 0.7984, 0.4282], ["N", 0.0834, 0.8504, 0.3445], ["O", 0.8906, 0.2893, 0.5475], ["Zr", 0.6407, 0.7812, 0.7569], ["O", 0.05, 0.3982, 0.4552], ["O", 0.0818, 0.4392, 0.2474], ["O", 0.4617, 0.968, 0.8519], ["Zr", 0.9913, 0.4879, 0.7913], ["N", 0.4444, 0.9747, 0.7435], ["Zr", 0.0775, 0.2509, 0.4148], ["O", 0.9245, 0.4543, 0.6603], ["O", 0.1825, 0.6312, 0.7351], ["O", 0.6845, 0.667, 0.8074], ["Zr", 0.9159, 0.0, 0.5067], ["O", 0.8105, 0.692, 0.3838], ["Zr", 0.3205, 0.5372, 0.7327], ["Zr", 0.5043, 0.2333, 0.5845], ["O", 0.4301, 0.7087, 0.7816], ["Zr", 0.436, 0.2738, 0.7263], ["O", 0.8905, 0.5773, 0.7477], ["O", 0.6019, 0.4391, 0.597], ["O", 0.2767, 0.3045, 0.4433], ["O", 0.5746, 0.0613, 0.3527], ["O", 0.8523, 0.2715, 0.7965], ["Zr", 0.201, 0.2624, 0.8142], ["Zr", 0.8944, 0.1348, 0.7546], ["O", 0.5526, 0.626, 0.5402], ["N", 0.0172, 0.079, 0.797], ["O", 0.076, 0.0168, 0.4455], ["N", 0.3047, 0.8559, 0.6256], ["O", 0.0783, 0.2046, 0.5234], ["O", 0.3307, 0.7107, 0.3751], ["Zr", 0.9105, 0.4354, 0.4143], ["O", 0.2809, 0.1205, 0.5608], ["O", 0.8412, 0.7959, 0.4871], ["O", 0.8085, 0.1056, 0.279], ["O", 0.7606, 0.9868, 0.5587], ["Zr", 0.4211, 0.5055, 0.4751], ["Zr", 0.2577, 0.5864, 0.3066], ["O", 0.9692, 0.5708, 0.3477], ["Zr", 0.614, 0.1163, 0.7876], ["Zr", 0.8037, 0.9071, 0.6355], ["O", 0.2208, 0.3378, 0.8914], ["O", 0.2729, 0.1373, 0.7752], ["O", 0.5879, 0.4392, 0.4788], ["Zr", 0.476, 0.5375, 0.6195], ["O", 0.3836, 0.4088, 0.7738], ["O", 0.7039, 0.8601, 0.3608], ["O", 0.7083, 0.9835, 0.7883], ["Si", 0.0536, 0.7123, 0.3034], ["Zr", 0.2912, 0.1139, 0.4689], ["O", 0.6416, 0.4534, 0.7092], ["O", 0.3137, 0.5872, 0.6473], ["O", 0.3365, 0.1297, 0.2984], ["Zr", 0.0764, 0.9602, 0.7493], ["Zr", 0.333, 0.7814, 0.4494], ["O", 0.6252, 0.61, 0.3099], ["Zr", 0.1365, 0.0437, 0.3109], ["Zr", 0.1545, 0.2075, 0.6112], ["Si", 0.0109, 0.64, 0.5238], ["O", 0.3101, 0.4038, 0.5594], ["Zr", 0.1231, 0.4161, 0.5375], ["Zr", 0.7321, 0.6104, 0.5297], ["O", 0.12, 0.3665, 0.7661], ["O", 0.9938, 0.9845, 0.5872], ["O", 0.9226, 0.6697, 0.2599], ["Si", 0.5982, 0.3125, 0.4447], ["Zr", 0.0073, 0.2423, 0.2814], ["O", 0.9051, 0.2789, 0.3656], ["O", 0.8745, 0.5772, 0.4744], ["O", 0.5728, 0.2819, 0.7936], ["O", 0.8744, 0.5766, 0.5734], ["H", 0.0458, 0.4866, 0.2244], ["H", 0.6459, 0.3256, 0.226], ["H", 0.4974, 0.6129, 0.2716], ["H", 0.163, 0.1657, 0.2115], ["H", 0.2752, 0.4352, 0.9024], ["H", 0.8337, 0.4407, 0.8867], ["H", 0.4693, 0.9591, 0.8922], ["H", 0.1288, 0.6255, 0.8822]]}, "definitions": "The barrier for holes is the channel's valence edge less the insulator's, and that for electrons is the insulator's conduction edge less the channel's. By our own rule, the glass's valence edge passes over one filled level for every 20 anions, which in oxides usually puts it 0.2 to 0.7 eV under the highest, and with nitrogen can put it further. Its conduction edge passes over up to as many empty levels that are spread over fewer than ten atoms.", "run_times": ["r²SCAN and HSE06 on the channel in our DFT code, 2 runs (3 to 12 atoms): 22 to 28 s each on 16 vCPUs (AMD EPYC, Intel Xeon).", "melt, quench and vibrations of the glass with PET-MAD, 6 runs (102 atoms): 2,022 to 2,582 s each on 4 vCPUs (AMD EPYC).", "r²SCAN relaxation of the glass in our DFT code, 6 runs (102 atoms): 144 to 319 s each on 16 vCPUs (AMD EPYC, Intel Xeon).", "levels of the glass in our DFT code, once with HSE06 and twice with dielectric-dependent PBE0, 6 runs (102 atoms): 202 to 369 s each on 16 vCPUs (AMD EPYC).", "melt and quench of the film with PET-MAD, 16 runs (125 atoms): 2,022 to 3,255 s each on 4 vCPUs (AMD EPYC).", "relaxation of the sheet on the film with PET-MAD and D3, 16 runs (161 atoms): 455 to 691 s each on 4 vCPUs (AMD EPYC).", "r²SCAN+rVV10 relaxation of the stack in our DFT code, 16 runs (161 atoms): 67 to 342 s each on 16 vCPUs (AMD EPYC, Intel Xeon)."]}